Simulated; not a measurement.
{"formula": "Sc2PdAl6", "space_group": "P-3m1", "property": "electric field gradients and quadrupole couplings", "method": {"name": "r²SCAN", "program": "our DFT code", "known_error": "In our tests on 74 crystals, 83 quadrupole couplings of various elements lay typically 10% from the measured ones, and within 25% four times in five, though small ones can be far off."}, "notes": ["The gradients are for atoms at rest. Vzz is the tensor's principal value of largest size. A coupling is the size of eQVzz/h, for the isotope's tabulated quadrupole moment Q (Stone, IAEA, INDC(NDS)-0833, 2021).", "The gradient at Pd is what is left of large parts that cancel. In our repeats of gradients over 0.3 × 10²¹ V/m² that passed our other checks, our DFT code's and VASP's sizes differed by over a quarter at 3 of 36 sites of Pd and 12 of 55 of Pt."], "caution": "Some of these results are doubtful; see the notes after them.", "values": {"sites": {"Sc": {"Vzz_1e21_V_per_m2": 2.51, "asymmetry": 0.0, "isotope": "45Sc", "quadrupole_coupling_size_MHz": 13.3, "highest_NQR_line_MHz": 2.86}, "Pd": {"Vzz_1e21_V_per_m2": 1.33, "asymmetry": 0.0, "isotope": "105Pd", "quadrupole_coupling_size_MHz": 21.2, "highest_NQR_line_MHz": 6.36}, "Al": {"Vzz_1e21_V_per_m2": -0.61, "asymmetry": 0.89, "Vzz_axis": "at 53° to its shortest bond (to Pd)", "isotope": "27Al", "quadrupole_coupling_size_MHz": 2.17, "highest_NQR_line_MHz": 0.583}}}, "structure": {"cell": {"a": 5.596, "c": 5.829}, "sites": [["Sc", "2d", "1/3", "2/3", 0.1236], ["Pd", "1a", 0, 0, 0], ["Al", "6i", 0.173, 0.827, 0.6816]], "relaxed_in": "r²SCAN", "starting_structure": "a calculated one from the Alexandria database"}, "ground_state": {"method": "r²SCAN", "program": "our DFT code", "energy_above_hull_meV_per_atom": 94, "magnetic_order": "none"}, "notes_on_the_results": {"notes": ["By Löwdin's projections, Al's p orbital along the axis of Vzz holds 0.82 electrons, and the two across it 0.76 each on average. These counts move charge from anions to cations, so they compare only between sites with like neighbours, and to about 0.03 electron. In our tests an imbalance of under 0.2 electron followed the gradient poorly.", "At Sc and Pd, a coarser mesh of k-points may change the gradient by up to a quarter, or by 0.04 × 10²¹ V/m² where it is small.", "Where the asymmetry is near 1, Vzz's sign and axis say little."]}, "run_times": {"this_property": ["Our DFT code, r²SCAN single point with electric field gradients, 2 runs (9 atoms): 6 s (1,617 k-points) and 8 s (3,150 k-points) on 16 vCPUs (AMD EPYC).", "Our DFT code, r²SCAN single point (9 atoms, 675 k-points): 21 s on 4 vCPUs (Intel Xeon).", "Together these used 5.1 vCPU-minutes."]}}